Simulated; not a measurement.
{"formula": "CsMnO4", "space_group": "Pnma", "property": "vacancy", "of": {"defect": "Mn vacancy", "charge": 0}, "method": {"name": "r²SCAN supercell, relaxed in a fixed cell", "program": "dft", "known_error": "In 25 pure metals the vacancy's energy was 0.3 eV from the measured one on average and up to 1.1 eV off, and five vacancies other than O's in compounds with a gap were 0.2 to 1.1 eV too low; no alloy or metallic compound was checked, and of magnetic compounds only two oxides, whose O vacancies were 0.3 and 0.9 eV too high."}, "notes": ["It is in a supercell of 96 atoms that repeats every 12.8 Å.", "In the compound the chemical potential of Mn is at most its element's, and wherever it is lower, the vacancy costs less by as much.", "This functional tends to spread electrons that may really be localised, with a distortion and a deep level, and no starting structure was made to localise a single one.", "Only the neutral defect was calculated, though in a crystal with a gap a charged one may cost less.", "The remaining notes are on the crystal's structure and ground state.", "The gap in r²SCAN is typically 20 to 30% too narrow, by our tests."], "structure": {"cell": {"a": 10.042, "b": 5.742, "c": 7.973}, "sites": [["Cs", "4c", 0.1954, 0.25, 0.1483], ["Mn", "4c", 0.04, 0.25, 0.7103], ["O", "4c", 0.126, 0.25, 0.5424], ["O", "4c", 0.3846, 0.25, 0.8312], ["O", "8d", 0.0751, 0.0238, 0.8184]], "relaxed_in": "r²SCAN", "starting_structure": "a measured one from the Crystallography Open Database"}, "values": {"formation_energy_with_its_atom_put_in_its_element_eV": 6.34, "the_same_with_no_atom_moved_eV": 15.4, "element_as": "antiferromagnetic δ-Mn (space group Im-3m, lower in r²SCAN than its usual form)", "change_of_net_moment_muB": null}, "ground_state": {"method": "r²SCAN", "program": "dft", "energy_above_hull_meV_per_atom": 0, "magnetic_order": "none"}, "notes_on_the_results": {"notes": ["Relaxing moves the nearest atoms: 4 O by between 0.47 Å inwards and 0.20 Å outwards. That counts only the distance from the site, and the whole move is up to 2.68 Å. The distances that shorten by 0.4 Å or more, to under 3.6 Å, are 2 O–O from 2.61 to 1.21 Å, 1 Cs–O from 4.98 to 3.33 Å, 2 Cs–O from 5.10 to 3.48 Å, 2 Mn–O from 3.88 to 3.27 Å, 1 Mn–O from 5.53 to 3.53 Å, 1 O–O from 5.19 to 3.05 Å and 10 more, which may include new bonds.", "It has a net moment of 0.73 μB. This cell's electrons don't divide between the spins in whole numbers, as a lone defect's would, so its moment is unsure. Some of its spins oppose each other, with up to 0.6 μB on one atom. The crystal's gap in r²SCAN is 2.44 eV, and the vacancy leaves 1.0 electrons in the conduction band or near it. In so small a cell, the vacancy's energy can lie 0.5 eV from a lone one's.", "One Cs lies 7.8 Å away, about as far as the supercell reaches, yet its bond to one O, which is 6.2 Å from the defect, goes from 3.49 to 3.67 Å. So the distortion may be that of the defect and its copies together, and a lone one's may differ. A learned potential (PET-OMat) gave DFT its first guess. It also pushed the atoms around this vacancy to look for other minima, and the lowest that it reached in that way led DFT to the form that counts. Such a search can miss a still lower one. Seven further starting structures for DFT had a new bond between two of the vacancy's anions, or one anion moved into the empty site. Those gave no clearly lower form. Also relaxed: the same site from a starting structure with bonded anions, 0.07 eV higher (its largest move is O's 2.16 Å, its shortest new contact is O–O at 1.21 Å and its highest filled level lies about 2.4 eV above the valence band); the same site from a starting structure with bonded anions, 0.17 eV higher (its largest move is O's 1.54 Å, its shortest new contact is O–O at 1.21 Å and its highest filled level lies about 2.4 eV above the valence band); the same site from a starting structure with bonded anions, 0.32 eV higher (its largest move is O's 2.89 Å, its shortest new contact is O–O at 1.22 Å and its highest filled level lies about 2.4 eV above the valence band); the same site from a starting structure with an anion in the empty site, 3.02 eV higher; the same site from a starting structure with an anion in the empty site, 3.04 eV higher; the same site from a starting structure with an anion in the empty site, 3.08 eV higher; the same site from the undistorted crystal, 4.34 eV higher."]}, "run_times": {"this_property": ["The learned potential PET-OMat, relaxations of a supercell with a vacancy (95 atoms, 1 defect position): 3.3 min on 16 vCPUs (Intel Xeon).", "r²SCAN relaxation in a fixed cell, 19 runs (4 k-points): from 50 s (96 atoms, 5 steps) to 26 min (95 atoms, spin-polarised, 23 steps) on 16 vCPUs (Intel Xeon), summing to 93 min.", "r²SCAN single point, 23 runs (95 atoms, spin-polarised): from 42 s (4 k-points) to 6.2 min (16 k-points) on 16 vCPUs (Intel Xeon), summing to 44 min.", "r²SCAN single point, 2 runs (24 atoms): 17 s (16 k-points) and 35 s (64 k-points) on 4 vCPUs (Intel Xeon).", "Together these used 38 vCPU-hours.", "Its runs, timed or not, include those on the perfect crystal, but not any shared ones behind its element's energy."]}}